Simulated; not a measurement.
{"material": "amorphous Si₆₇Mg₃₃ oxynitride with 39% N", "family": "silicate glasses and oxynitrides", "design": {"base": "Si", "second": "Mg", "second_percent": 33, "third": null, "third_percent": 0, "fourth": null, "fourth_percent": 0, "nitrogen": 39}, "nominal_atomic_percent": {"Mg": 13.76, "N": 22.73, "O": 35.56, "Si": 27.95}, "method": "One cell of this glass, which learned potentials quenched from the melt and DFT then relaxed. One cell's values scatter about the glass's. Springs kept the hot anions from pairing. So fast a quench leaves more disorder than a real glass has, and the composition may really crystallise or unmix. VASP then calculated the cells in r²SCAN+rVV10 at one k-point, without spin. A cell counts as relaxed if no force is over 0.15 eV/Å. A learned potential proposes how the ions follow a strain or a field, and directions in which it slides are pinned. That can leave one cell's modulus a fifth too high. The moduli are Voigt's averages, an upper bound. Neighbours are counted within 1.32 times the cation's usual distance to its three nearest anions, and their means are over the cations. The mean bond length averages each kind of bond's median. The formation energy is from the elements' crystals and molecules, whose runs had their own cutoff and k-meshes, with no correction. The electrons' responses are plain r²SCAN's. The spectrum is of independent electrons on a finer mesh, with the empty bands raised by HSE06's shift. Tauc's line is fitted where α is 30,000 to 200,000 per cm, and no gap is given where it ends well below the cells' lowest transitions. The index is at 633 nm, from ε∞ in a finite field, with that spectrum's dispersion.", "check_against_measurements": {"summary": "Against measurements on dense films and bulk glasses of oxides and oxynitrides, this method's mean error, and its root-mean-square error in a change, were: density 1% low and 5% (45 cases); Young's modulus 18% low and 21% (29 cases); index 1% high and 3% (34 cases); dielectric constant κ 3% low and 37% (76 cases); Tauc gap 13% low and 23% (31 cases, and 1 with no value). Over amorphous materials of all sorts, they were 1% high and 2% for 50 bond lengths, and 1% high and 13% for 53 coordination numbers. No formation energy or thermal conductivity was compared.", "properties": {"density": {"bar": "met", "least_change_taken_as_resolved": "12%"}, "Young's modulus": {"bar": "missed, with an error in a change of 21% (23% among films), against a bar of 11% and 64% for predicting no change", "least_change_taken_as_resolved": "26%"}, "refractive index": {"bar": "missed, with an error in a change of 4.1% among films, against a bar of 3.5% and 19% for predicting no change", "least_change_taken_as_resolved": "7%"}, "dielectric constant κ": {"bar": "missed, with an error in a change of 37% (45% among films), against a bar of 15% and 90% for predicting no change", "least_change_taken_as_resolved": "57%"}, "Tauc gap": {"bar": "missed, with an error in a change of 23%, against a bar of 9% and 39% for predicting no change", "least_change_taken_as_resolved": "26%"}, "mean bond length": {"bar": "missed, with an error in a change of 2.7% among films, against a bar of 2% and 22% for predicting no change", "least_change_taken_as_resolved": "4%"}, "mean coordination number": {"bar": "missed, with an error in a change of 13% (15% among films), against a bar of 10% and 69% for predicting no change", "least_change_taken_as_resolved": "17%"}}}, "atoms_in_the_cell": {"Mg": 14, "N": 22, "O": 35, "Si": 27}, "density_g_per_cm3": 2.819, "youngs_modulus_gpa": 148.679, "mean_coordination": 4.22, "mean_bond_length_angstrom": 1.823, "formation_energy_ev_per_atom": -2.201, "static_dielectric_constant": 7.074, "refractive_index": 1.746, "tauc_gap_ev": 4.97, "bulk_modulus_gpa": 105.612, "shear_modulus_gpa": 58.749, "electronic_dielectric_constant": 2.986, "hse06_gap_between_levels_at_gamma_ev": 4.326, "failures": [], "structure_from_the_learned_potential": {"cubic_cell_side_angstrom": 10.527, "positions_angstrom": {"Mg": [[1.004, 2.789, 4.672], [8.992, 7.291, 3.177], [10.254, 9.597, 7.906], [6.414, 3.547, 8.343], [3.719, 3.417, 5.985], [4.819, 9.197, 7.148], [5.14, 8.932, 10.39], [3.709, 1.983, 1.14], [9.215, 3.095, 10.064], [8.393, 8.471, 10.278], [9.75, 10.242, 2.515], [8.412, 4.421, 5.842], [4.459, 7.315, 2.691], [8.483, 9.934, 5.523]], "N": [[10.209, 8.547, 6.097], [1.799, 4.847, 4.256], [3.334, 5.549, 1.882], [3.14, 1.654, 9.746], [0.914, 10.512, 9.212], [5.935, 5.481, 7.728], [10.327, 3.389, 3.009], [8.544, 4.985, 9.46], [8.32, 6.776, 1.162], [9.789, 7.593, 8.602], [5.58, 5.793, 10.479], [9.223, 10.246, 0.488], [7.322, 3.191, 3.588], [7.806, 1.786, 9.39], [9.169, 5.382, 3.933], [3.018, 4.458, 9.797], [2.741, 8.148, 2.016], [4.402, 3.732, 3.892], [3.645, 5.551, 6.056], [2.239, 2.979, 2.185], [3.095, 10.347, 7.454], [0.234, 4.525, 0.508]], "O": [[1.196, 10.386, 1.432], [2.06, 7.633, 4.788], [10.409, 8.729, 3.47], [10.442, 3.62, 6.089], [3.934, 10.375, 5.015], [3.757, 0.099, 2.224], [6.326, 5.02, 5.203], [6.487, 9.694, 6.02], [2.506, 1.923, 5.473], [0.637, 4.922, 8.509], [5.296, 8.875, 3.671], [0.924, 6.199, 6.463], [8.381, 4.128, 1.378], [8.485, 0.624, 3.753], [7.306, 1.346, 1.489], [1.39, 10.237, 5.07], [2.069, 3.096, 7.638], [10.048, 2.544, 8.349], [7.762, 8.231, 4.321], [6.793, 9.867, 10.215], [4.923, 3.437, 0.962], [8.838, 6.065, 6.897], [7.281, 7.314, 9.025], [0.661, 6.318, 2.434], [3.258, 9.693, 10.341], [5.452, 7.44, 5.776], [5.829, 7.881, 1.384], [7.769, 2.913, 6.984], [4.869, 7.935, 8.716], [1.655, 6.657, 10.499], [4.571, 3.03, 7.81], [0.066, 1.96, 0.626], [8.978, 0.414, 7.153], [5.803, 0.968, 3.566], [6.161, 5.642, 2.67]], "Si": [[2.588, 0.22, 9.046], [2.667, 0.375, 5.906], [0.793, 8.727, 4.828], [7.727, 0.595, 0.072], [9.074, 5.354, 0.483], [3.275, 3.015, 8.792], [4.248, 4.793, 0.477], [6.341, 8.517, 4.939], [2.214, 6.112, 5.463], [4.66, 10.388, 3.605], [6.58, 6.457, 1.242], [0.233, 0.353, 0.129], [0.523, 3.584, 7.574], [8.577, 1.806, 7.858], [10.196, 7.117, 6.975], [8.56, 6.368, 8.532], [0.711, 3.179, 1.542], [2.04, 6.716, 1.567], [2.657, 9.635, 1.364], [1.434, 5.147, 9.899], [8.694, 4.005, 2.984], [0.278, 5.106, 3.493], [3.048, 4.224, 3.039], [5.941, 4.321, 3.734], [5.273, 5.851, 6.25], [5.765, 6.589, 8.938], [7.262, 1.498, 3.105]]}}, "structure_relaxed_by_dft": {"cubic_cell_side_angstrom": 10.503, "positions_angstrom": {"Mg": [[1.014, 2.728, 4.624], [8.987, 7.276, 3.158], [10.23, 9.566, 7.893], [6.428, 3.55, 8.35], [3.725, 3.409, 5.989], [4.797, 9.155, 7.105], [5.112, 8.93, 10.344], [3.705, 1.968, 1.144], [9.208, 3.096, 10.036], [8.352, 8.465, 10.254], [9.736, 10.24, 2.522], [8.386, 4.418, 5.82], [4.464, 7.278, 2.684], [8.47, 9.909, 5.51]], "N": [[10.179, 8.53, 6.075], [1.811, 4.833, 4.254], [3.328, 5.533, 1.879], [3.138, 1.644, 9.733], [0.909, 10.486, 9.189], [5.964, 5.482, 7.702], [10.298, 3.37, 3.002], [8.5, 4.971, 9.443], [8.305, 6.763, 1.16], [9.75, 7.573, 8.577], [5.561, 5.781, 10.454], [9.182, 10.237, 0.49], [7.296, 3.18, 3.58], [7.782, 1.804, 9.367], [9.144, 5.368, 3.937], [3.012, 4.449, 9.775], [2.734, 8.131, 2.039], [4.395, 3.723, 3.892], [3.643, 5.545, 6.074], [2.232, 2.956, 2.194], [3.09, 10.316, 7.437], [0.226, 4.512, 0.497]], "O": [[1.182, 10.368, 1.438], [2.065, 7.634, 4.802], [10.399, 8.712, 3.448], [10.431, 3.586, 6.043], [3.905, 10.294, 4.996], [3.75, 0.101, 2.215], [6.326, 5.009, 5.19], [6.474, 9.678, 6.007], [2.54, 1.92, 5.447], [0.642, 4.905, 8.475], [5.306, 8.849, 3.643], [0.899, 6.174, 6.426], [8.358, 4.116, 1.378], [8.471, 0.634, 3.755], [7.264, 1.341, 1.494], [1.364, 10.244, 5.055], [2.075, 3.068, 7.619], [10.024, 2.54, 8.317], [7.768, 8.228, 4.305], [6.757, 9.865, 10.173], [4.916, 3.422, 0.972], [8.806, 6.048, 6.875], [7.253, 7.313, 9.023], [0.655, 6.29, 2.44], [3.238, 9.661, 10.321], [5.442, 7.422, 5.744], [5.81, 7.879, 1.361], [7.749, 2.917, 6.957], [4.837, 7.916, 8.679], [1.642, 6.648, 10.48], [4.587, 3.036, 7.811], [0.058, 1.958, 0.614], [8.955, 0.411, 7.136], [5.786, 0.962, 3.591], [6.136, 5.651, 2.671]], "Si": [[2.581, 0.215, 9.027], [2.664, 0.371, 5.894], [0.791, 8.718, 4.816], [7.692, 0.612, 0.069], [9.048, 5.345, 0.481], [3.281, 3.006, 8.78], [4.242, 4.779, 0.481], [6.34, 8.499, 4.921], [2.216, 6.098, 5.46], [4.649, 10.353, 3.595], [6.567, 6.454, 1.23], [0.219, 0.351, 0.124], [0.533, 3.567, 7.535], [8.552, 1.808, 7.833], [10.163, 7.104, 6.957], [8.52, 6.354, 8.511], [0.712, 3.167, 1.537], [2.033, 6.702, 1.575], [2.641, 9.608, 1.368], [1.43, 5.135, 9.871], [8.671, 3.993, 2.985], [0.28, 5.08, 3.512], [3.043, 4.207, 3.04], [5.927, 4.314, 3.725], [5.275, 5.838, 6.236], [5.743, 6.577, 8.914], [7.235, 1.498, 3.109]]}}, "run_times": ["melt and quench on the learned potential PET-MAD-S 1.6 (with VASP's single points, to correct its pressure), 6 runs (96 to 98 atoms): 5,768 to 7,995 s each on 4 vCPUs (AMD EPYC).", "r²SCAN+rVV10 relaxation in VASP, 6 runs (96 to 98 atoms): 215 to 400 s each on 16 vCPUs (AMD EPYC, Intel Xeon).", "r²SCAN response to a field in VASP, 4 runs (96 to 98 atoms): 380 to 757 s each on 16 vCPUs (AMD EPYC, Intel Xeon).", "r²SCAN+rVV10 force constants in VASP, 4 runs (96 to 98 atoms): 376 to 676 s each on 16 vCPUs (AMD EPYC, Intel Xeon).", "r²SCAN+rVV10 elastic constants in VASP, 6 runs (96 to 98 atoms): 515 to 1,168 s each on 16 vCPUs (AMD EPYC, Intel Xeon).", "HSE06 levels in VASP, 4 runs (96 to 98 atoms): 70 to 120 s each on 16 vCPUs (AMD EPYC, Intel Xeon).", "r²SCAN optical spectrum in VASP, 4 runs (96 to 98 atoms): 412 to 611 s each on 16 vCPUs (AMD EPYC, Intel Xeon)."]}